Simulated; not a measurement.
{"property": "capture of carriers at a defect's level", "host": "silicon", "formula": "Si", "space_group": "Fd-3m", "defect": "Ga on a site of Si next to an interstitial C", "symbol": "Ga_Si–C_i", "level": "(0/-1)", "method": "Every value is calculated by DFT, and not measured, in our plane-wave PAW DFT code. Each is under its method's name: the screened hybrid HSE06; DD-r²SCAN, which is r²SCAN with a share of 1/ε∞ = 0.089 of unscreened exact exchange; the middle-range hybrid HISS; or plain r²SCAN, whose gap is too narrow. The cell has 216 sites, on r²SCAN's lattice, with a shifted 2×2×2 k-mesh and smooth cutoffs centred on 390 eV (HSE06, DD-r²SCAN, HISS and r²SCAN). Each charge's start came from a search of many sites, shapes and spins in r²SCAN and HSE06, on an earlier build. HSE06 relaxed those starts. To find two states that a downhill path joins, one charge's structure is then given the other charge and relaxed. Each method relaxed both states at those spins, and followed each along the line through the minima, with closed shells kept unpolarised. Lower electronic states were searched for at both minima's structures, and not at the other points. The points take a looser SCF tolerance than the default, which moved a test's energy by under 0.2 meV. Where the carrier leaves its orbital on the defect, the difference of the two curves is extended as a straight line. Levels have Kumagai and Oba's correction (Phys. Rev. B 89, 195205), and count from that method's own band edges. Cross-sections follow Alkauskas, Yan and Van de Walle (Phys. Rev. B 90, 075202), on each method's anharmonic curves. All take HSE06's electron–phonon coupling with the bands within 26 meV of the edge, uncorrected for the cell's charge, and a point charge's Sommerfeld factor at HSE06's harmonic mean mass. That analysis is by our own code. There is no spin–orbit coupling, dispersion term, vibrational entropy or narrowing of the gap by vibrations.", "lab_check": {"result": "This kind missed most of the marks that were set before it was compared with measurements. Only its levels passed. The figures are HSE06's, mostly for Si, Ge and GaN, and no gate oxide or silicon nitride was checked.", "levels": "Passed in HSE06 and DD-r²SCAN, and missed in the other two. 55 of 57 were found, and missed by 0.13 eV on average (10% of the gap), and by up to 0.67. DD-r²SCAN's missed by 0.13, HISS's by 0.18 and r²SCAN's by 0.28. Differences within a host missed by 0.14 eV, which is 90% of their mean size, though those over 0.2 eV had the right sign in 93% of pairs. The only three in oxides (Ga₂O₃ and ZnO) were all about 0.4 eV too shallow (34 to 71% of their depth). HSE06's gaps of GaN and AlN are 8% too narrow, and the other hybrids' 5 to 16% too wide. Oxides' gaps may be further off.", "relaxation_energies": "Missed. 20 were too large by 0.17 eV on average (53% of the measured mean), as an offset and not a factor, and the other hybrids' were larger still. In GaN about 0.07 eV of that comes from how the measured ones are defined. Changes within a host were good to 28%, and those over 0.1 eV had the right sign in 96% of pairs. Ten phonon energies were 37% too low, largely as they leave out the ions beyond the cell.", "light": "Missed. All 16 energies were too low, by 0.45 eV on average (17%; DD-r²SCAN's missed by 12% and HISS's by 11%) and by up to 1.3 in ZnO, though changes over 0.2 eV within a host all had the right sign. Ten widths in GaN were within 11% on average, but their order was unreliable.", "cross_sections": "Missed badly. 30 of 44 got a value. The 16 that release under three times their relaxation energy were off by a median factor of 10, and by up to 10⁵. The other 14 were off by a median factor of about 6,000, and by up to 10¹⁰ or more, nearly all too low, as were all 7 at attractive centres.", "barriers": "Missed. The cross-sections' own had a value for only 11, which missed by 0.02 eV on average, or as much as their size. Of the 16 classical barriers on the curves, 8 were under 0.1 eV, and the rest were 0.12 to 2.3 eV. So a high barrier or a small cross-section here doesn't show that the real capture is slow."}, "known_error": "A random sample, of 69 levels of 25 defects, was repeated in HSE06 in a cell about twice as large, at one k-point. In gaps over 2 eV the levels moved by 0.3% of the gap on average, the relaxation energies by 1.5% of their mean and the barriers by 5% of theirs. In narrower gaps those were 1.3%, 7% and 27%, the last mostly in a few cases. Cross-sections typically moved under twofold, but at worst by over 10⁵ (in Ge). By the later, fuller set of those repeats, about one in nine distances between the minima, and one in seven Huang–Rhys factors, moved by 10% or more. Searching 26 crossings in all coordinates changed their barriers by about 20% of their mean, and lowered 5 by over 0.1 eV. In a small cell, VASP's HSE06 repeated 172 sums of the two relaxation energies to 0.3% of their mean in the wider gaps, and to 0.5% in the narrower. In one more it ended in another electronic state, and was 55% higher. A barrier that rests on an extended curve is rough. Searching 61 defects again, with three times the random moves, found a lower state at 7 of their 183 stable charges (4%).", "definitions": "Q is the mass-weighted distance along the straight line from the higher charge's minimum (x = 0) to the lower's (x = 1). A charge's relaxation energy is its energy at the other's structure above its own minimum. Its phonon energy is from the cell's curvature along Q about that minimum, and its Huang–Rhys factor counts the phonons in its relaxation. A barrier on the curves is the least classical energy at which the two states meet, with the carrier at its band's edge. Tunnelling or a crossing off the line can make a real activation energy far lower, and a repulsive centre's field adds to it. Marcus's is (released − λ)²/4λ, for the mean relaxation energy λ, where the two are within twofold. A capture is inverted if it releases more than the final charge's relaxation energy. Light's energies are vertical ones, between the level and that band's edge. They're given where they lie in the gap and both charges keep the carrier on the defect, and don't show that it glows. A width is at half height, for a Gaussian. It takes one vibration along the line for all those in the cell, and so is narrower than they would give wherever soft and stiff ones both take part. A cross-section is for direct capture by many phonons alone, into one final structure, and is the coefficient over √(3kT/m), with the density-of-states mass. It leaves out capture through excited or hydrogen-like states, other vibrations, Auger capture and light, so a real one can be far larger. The carrier is taken to be in its band, though many oxides trap holes by themselves. A host's atom between the sites, with an empty site beside it, has sometimes just swung aside by about 1 Å, with its bonds whole. A small v is a vacancy.", "notes_with_values_in_HSE06_unless_they_name_another_method": ["Some of these results are doubtful; see the notes after them."], "band_gap_eV": {"HSE06": 1.14, "DD-r²SCAN": 1.15, "HISS": 1.42, "r²SCAN": 0.77}, "level_above_valence_band_eV": {"HSE06": 0.67, "DD-r²SCAN": 0.67, "HISS": 0.89, "r²SCAN": 0.45}, "distance_between_the_minima_u½Å": {"HSE06": 1.05, "DD-r²SCAN": 1.02, "HISS": 1.16, "r²SCAN": 0.95}, "longest_move_of_an_atom_Å": {"HSE06": 0.12, "DD-r²SCAN": 0.12, "HISS": 0.13, "r²SCAN": 0.11}, "states": [{"charge": 0, "net_spin_μB": 1, "structure_in_HSE06": "One C lies between the sites, with 3 Si at 1.79 to 1.85 Å. One Ga lies 0.31 Å from a 4-fold site of Si, with 5 Si at 2.40 to 3.08 Å. Those two atoms are 3.89 Å apart. Of the host's other atoms, these have drawn apart: Si–Si from 2.36 to 3.24 Å.", "relaxation_energy_eV": {"HSE06": 0.11, "DD-r²SCAN": 0.1, "HISS": 0.14, "r²SCAN": 0.08}, "phonon_energy_meV": {"HSE06": 28, "DD-r²SCAN": 29, "HISS": 29, "r²SCAN": 28}, "Huang_Rhys_factor": {"HSE06": 3.7, "DD-r²SCAN": 3.5, "HISS": 4.7, "r²SCAN": 3.0}}, {"charge": -1, "net_spin_μB": 0, "structure_in_HSE06": "One C lies between the sites, with 3 Si at 1.75 to 1.80 Å. One Ga lies 0.34 Å from a 4-fold site of Si, with 4 Si at 2.40 to 2.60 Å. Those two atoms are 3.86 Å apart. Of the host's other atoms, these have drawn apart: Si–Si from 2.36 to 3.12 Å.", "relaxation_energy_eV": {"HSE06": 0.11, "DD-r²SCAN": 0.1, "HISS": 0.14, "r²SCAN": 0.09}, "phonon_energy_meV": {"HSE06": 29, "DD-r²SCAN": 29, "HISS": 29, "r²SCAN": 28}, "Huang_Rhys_factor": {"HSE06": 3.7, "DD-r²SCAN": 3.6, "HISS": 4.7, "r²SCAN": 3.1}}], "electron_capture": {"reaction": "Ga_Si–C_i(0) + e⁻ → Ga_Si–C_i(-1)", "centre": "neutral", "energy_released_eV": {"HSE06": 0.47, "DD-r²SCAN": 0.48, "HISS": 0.53, "r²SCAN": 0.32}, "barrier_on_the_curves_eV": {"HSE06": 0.33, "DD-r²SCAN": 0.37, "HISS": 0.3, "r²SCAN": 0.18}, "Marcus's_barrier_eV": {"HSE06": 0.31, "DD-r²SCAN": 0.34, "HISS": 0.28, "r²SCAN": 0.16}, "emitted_light_eV": {"HSE06": 0.36, "DD-r²SCAN": 0.37, "HISS": 0.39, "r²SCAN": 0.23}, "its_width_at_0_K_eV": {"HSE06": 0.13, "DD-r²SCAN": 0.13, "HISS": 0.15, "r²SCAN": 0.11}, "absorbed_light_that_frees_the_carrier_eV": {"HSE06": 0.57, "DD-r²SCAN": 0.58, "HISS": 0.67, "r²SCAN": 0.4}, "doubts_on_the_cross_section": "In HSE06 the capture releases over three times its relaxation energy, where one vibration gives far too little, and other routes usually take over.", "direct_multiphonon_cross_section_at_300_K_cm²": {"HSE06": 4.5e-18, "DD-r²SCAN": 2.3e-18, "HISS": 6.5e-18, "r²SCAN": 1.3e-16}, "its_range_among_the_hybrids_in_decades": 0.5, "in_HSE06": {"coupling_eV_per_u½Å": 0.018, "coupling_taken_at": "Ga_Si–C_i(-1)", "Sommerfeld_factor_at_300_K": 1.0, "coefficient_at_300_K_cm³_per_s": 9.2e-11, "cross_section_cm²": {"150 K": 6.1e-19, "450 K": 2e-17}, "its_activation_energy_near_300_K_eV": 0.09}}, "hole_capture": {"reaction": "Ga_Si–C_i(-1) + h⁺ → Ga_Si–C_i(0)", "centre": "attractive", "energy_released_eV": {"HSE06": 0.67, "DD-r²SCAN": 0.67, "HISS": 0.89, "r²SCAN": 0.45}, "barrier_rests_on_an_extended_curve_in": "HSE06, DD-r²SCAN, HISS and r²SCAN", "barrier_on_the_curves_eV": {"HSE06": 1.24, "DD-r²SCAN": "0.8 to 1.5, by where the extension begins", "HISS": 1.62, "r²SCAN": 0.55}, "Marcus's_barrier_eV": {"HSE06": 0.75, "DD-r²SCAN": 0.79, "HISS": 1.03, "r²SCAN": 0.4}, "emitted_light_eV": {"HSE06": 0.57, "DD-r²SCAN": 0.57, "HISS": 0.76, "r²SCAN": 0.37}, "its_width_at_0_K_eV": {"HSE06": 0.13, "DD-r²SCAN": 0.13, "HISS": 0.15, "r²SCAN": 0.11}, "absorbed_light_that_frees_the_carrier_eV": {"HSE06": 0.78, "DD-r²SCAN": 0.78, "HISS": 1.03, "r²SCAN": 0.54}, "doubts_on_the_cross_section": "In HSE06 the capture releases over three times its relaxation energy, where one vibration gives far too little, and other routes usually take over. An attractive centre often captures much faster through its hydrogen-like states.", "direct_multiphonon_cross_section_at_300_K_cm²": {"HSE06": 4.3e-22, "HISS": "under 1e-24", "r²SCAN": 2e-18}, "in_HSE06": {"coupling_eV_per_u½Å": 0.019, "coupling_taken_at": "Ga_Si–C_i(0)", "Sommerfeld_factor_at_300_K": 6.9, "coefficient_at_300_K_cm³_per_s": 6.7e-15, "cross_section_cm²": {"150 K": 1.6e-23, "450 K": 6.6e-21}, "its_activation_energy_near_300_K_eV": 0.16}}, "agreement_between_methods": {"the_level_lies": {"in the gap's upper half": "HSE06, DD-r²SCAN, HISS and r²SCAN"}, "the_lower_barrier_on_the_curves_is": {"the electron's": "HSE06, HISS and r²SCAN"}, "the_electron's_capture_is": {"inverted": "HSE06, DD-r²SCAN, HISS and r²SCAN"}, "the_hole's_capture_is": {"inverted": "HSE06, DD-r²SCAN, HISS and r²SCAN"}, "range_of_λ_among_the_hybrids_as_percent_of_its_mean": 30}, "atoms_in_HSE06": {"orbital_that_takes_the_carrier": "By Löwdin's projections at x = 0.5 and one k-point, which can make like atoms differ, it has 50% on C1 (mostly p), and 6% on the half of the atoms that is furthest from the defect.", "bonds_and_near_distances_that_change_most_Å_from_0_to_-1": ["Si3–C1 1.845 → 1.800", "Si1–C1 1.785 → 1.745", "Si3–Ga1 2.638 → 2.600", "Si2–C1 1.814 → 1.782", "Si2–Si8 2.334 → 2.319", "Si7–Si2 2.334 → 2.319"], "columns": "atom | place at x = 0, in Å from the defect's middle | move to x = 1, in Å | moments at x = 0 and 1, in μB", "nearest_atoms": ["Ga1 | -1.31 -1.31 -0.59 | 0.02 0.02 0.03 | 0.00 0.00", "C1 | 1.31 1.31 0.59 | -0.01 0.00 0.03 | 0.44 0.00", "Si1 | 0.84 0.84 -1.06 | 0.08 0.08 0.03 | 0.05 0.00", "Si2 | 2.54 2.54 1.10 | -0.02 -0.02 0.01 | 0.05 0.00", "Si3 | 0.07 0.07 1.17 | 0.02 0.02 -0.02 | 0.05 0.00", "Si4 | -2.90 -0.10 -1.92 | 0.01 -0.01 0.01 | 0.00 0.00", "Si5 | -0.10 -2.90 -1.92 | -0.01 0.01 0.01 | 0.00 0.00", "Si6 | -2.76 -2.76 0.85 | 0.01 0.01 -0.01 | 0.00 0.00", "Si7 | 3.99 1.18 2.33 | 0.01 0.02 0.00 | 0.03 0.00", "Si8 | 1.18 3.99 2.33 | 0.02 0.01 0.00 | 0.03 0.00", "Si9 | 2.58 -0.33 -2.05 | -0.01 0.01 -0.02 | 0.04 0.00", "Si10 | -0.33 2.58 -2.05 | 0.01 -0.01 -0.02 | 0.04 0.00"]}, "curves_in_HSE06": {"columns": "x | Q in u½Å | the cell's energy in eV above its own minimum, of Ga_Si–C_i(0) | of Ga_Si–C_i(-1). Brackets mark a point that the curve leaves out, as one charge's electrons are changing their state there or before it, and a dash one that wasn't obtained.", "points": ["-5.10 | -5.35 | 2.571 | 3.485", "-3.67 | -3.85 | 1.384 | 2.156", "-2.38 | -2.49 | 0.594 | 1.170", "-1.15 | -1.20 | 0.140 | 0.486", "0.00 | 0.00 | 0.000 | 0.107", "0.25 | 0.26 | 0.007 | 0.060", "0.50 | 0.52 | 0.027 | 0.027", "0.75 | 0.79 | 0.060 | 0.007", "1.00 | 1.05 | 0.106 | 0.000", "2.14 | 2.24 | 0.477 | 0.141", "3.35 | 3.52 | 1.135 | 0.599", "4.60 | 4.82 | (2.007) | 1.398", "5.92 | 6.21 | – | 2.600"]}, "host_crystal": {"primitive_cell_Å": ["0.0000 2.7221 -2.7221", "-2.7221 -2.7221 0.0000", "0.0000 2.7221 2.7221"], "supercell_matrix": [[-3, -6, -3], [-3, 0, 3], [-3, 0, -3]], "nearest_image_Å": 16.3, "means_over_directions_in_HSE06": {"optical_permittivity": 11.22, "static_permittivity": 11.2}, "masses_of_one_band_and_valley_in_HSE06": {"electron": {"density_of_states": 0.32, "harmonic_mean": 0.26}, "hole": {"density_of_states": 0.57, "harmonic_mean": 0.22}}}, "notes_on_the_results": {"notes_with_values_in_HSE06_unless_they_name_another_method": ["This Ga_Si–C_i(0) lies 0.10 eV above the lowest that was found at that charge, and so is metastable. The level between the two charges' lowest states is at 0.77 eV from the valence band's edge.", "In DD-r²SCAN the range of the hole's barrier includes an extension from a point at which two orbitals seem to mix, which tends to be too high."]}, "run_times": ["HSE06 relaxation and search for lower electronic states in our DFT code, 4 runs (217 atoms): 42 to 47 s each on one H100.", "HSE06 in our DFT code: both charges' relaxations, the points of both curves, and the searches for lower electronic states (217 atoms): 382 s on one H100.", "HSE06 relaxation of the perfect supercell, and band edges in the primitive cell, in our DFT code (216 atoms): 16 s on one H200.", "HSE06 electron–phonon couplings with the band edges in our DFT code (217 atoms): 350 s on one H100.", "DD-r²SCAN in our DFT code: both charges' relaxations, the points of both curves, and the searches for lower electronic states (217 atoms): 516 s on one H100.", "DD-r²SCAN relaxation of the perfect supercell, and band edges in the primitive cell, in our DFT code (216 atoms): 20 s on one H200.", "HISS in our DFT code: both charges' relaxations, the points of both curves, and the searches for lower electronic states (217 atoms): 488 s on one H100.", "HISS relaxation of the perfect supercell, and band edges in the primitive cell, in our DFT code (216 atoms): 29 s on one H200.", "r²SCAN in our DFT code: both charges' relaxations, the points of both curves, and the searches for lower electronic states (217 atoms): 1,523 s on 32 vCPUs (AMD EPYC).", "r²SCAN relaxation of the perfect supercell, and band edges in the primitive cell, in our DFT code (216 atoms): 44 s on 32 vCPUs (AMD EPYC)."]}